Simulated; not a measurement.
{"material": "amorphous Hf₂Si₂O₅N₂", "defect": "As in place of Si", "method": "These results are calculated by density functional theory, in the hybrid HSE06 unless a key names another functional. The film is modelled by 6 periodic cells, with no surface, which were chosen from 12 for a low energy, a wide gap and few dangling bonds. First the learned potential PET-MAD-S 1.6 quenched them from the melt at about 70 K/ps, with springs to keep hot anions from pairing. r²SCAN then aged each by keeping whichever of over 100 local disturbances lowered it, and r²SCAN+rVV10 relaxed it to zero stress. Plain r²SCAN then relaxed its atoms once more. Each site is a random Si atom of a cell. The film only relaxes about the defect, and isn't melted or annealed with it, so an impurity that was there during growth may be bonded otherwise. Our plane-wave PAW DFT code relaxed each charge at fixed volume and spin, first in r²SCAN (500 eV) from distorted starts and from the neighbouring charges' structures, and then in HSE06 (450 eV) from the best of those, at Γ. Spin–orbit coupling and zero-point motion are left out. Charged cells have Kumagai and Oba's correction, and vertical levels that of Gake et al., both in our own code, with the film's dielectric constants from perturbation theory in r²SCAN, at Γ in one to three of its cells.", "known_error": "In our tests, mostly on vacancies, H and main-group guests in oxides and nitrides, a site's thermodynamic level in HSE06 moved by 0.05 eV in VASP at the same structures (root mean square), by 0.2 in a cell four times as large, and by 0.2 with 60% more starts, which moved a mean of six sites by 0.1. Most hardly moved, and a few by 1 eV or more. Those starts moved HSE06's vertical levels by 0.4 eV, and formation energies in both HSE06 and r²SCAN by 0.2, apart from two sites in Si₃N₄. Where we compared them, HSE06's gaps of such cells lay from about 1.5 eV under measured ones (SiO₂ and AlN) to about 1 over (Nb₂O₅), so whether a level near an edge is in a real film's gap isn't settled.", "check_against_measurements": "We found no measured level of an identified defect in an amorphous nitride. In HSE06, eleven vertical levels in amorphous oxides were 0.9 eV from measured absorption, photoemission and detrapping energies (root mean square), which misses our bar of 0.6, though an absorption also has the attraction that these leave out. The error in a change was 1.2 eV, against 2.1 for predicting none. HSE06's thermodynamic levels in two silicate glasses failed against redox potentials in melts: under 80% of pairs were in order, and changes were worse than predicting none. A melt compensates each charge and these cells don't, and the errors follow the defect's charge, by about 1 eV for each unit.", "definitions": "A level is the Fermi level at which two relaxed charges are equal in energy, whatever barrier lies between them. A vertical level keeps the atoms of its first charge, and has no attraction between electron and hole. Each method's edges are its own highest filled and lowest empty levels of the same cell with nothing added. They can be tail states, and they and the film's own traps can lie on the miscoordinated atoms that a fast quench leaves. U is the level at which a charge gains an electron less that at which it loses one. It is given only at sites where every carrier is on or beside the defect, and the spin on the As changes in both steps with no bond between anions made or broken, so its mean needn't be the difference of the mean levels. A carrier counts as spread if under about half of it lies in a sphere of 15 atoms' volume. So small a cell can't hold a shallow, hydrogen-like state. A state with no unpaired electron is spin-restricted. Each method has its own state of each charge, which is the lowest that it found, except that one with a spread carrier has to be 0.7 eV lower to count, and one with a carrier trapped elsewhere 0.5 eV. Charges that weren't tried can be lower, as the film itself can trap further carriers. A bond is any contact within 0.45 Å of the covalent radii's sum that no third atom bridges at over 80°. Formation energies have the Fermi level at the method's own valence edge, and exchange atoms with black As and Si. They leave out what the glass itself gained, where undoing the defect shows a gain. If the As held all the change, its formal valence would be the charge plus 4. An atom's spin or share is that in its Voronoi cell.", "charges_tried": ["+1", "0", "−1"], "site": "1 of 6", "place_angstrom": [3.53, 1.07, 5.26], "bonds_of_the_Si_that_was_there_in_r2scan": "O at 1.67, O at 1.72, O at 1.77, O at 1.77, O at 1.78 Å", "the_host_cells_atoms_by_number_of_bonds_in_r2scan": {"Hf": {"5": 2, "6": 12, "7": 4, "8": 2}, "N": {"3": 13, "4": 7}, "O": {"2": 14, "3": 32, "4": 4}, "Si": {"4": 19, "5": 1}}, "structure_before_relaxing_made_from_the_r2scan_host": {"lattice_angstrom": [[10.863, -0.011, -0.057], [-0.015, 11.334, -0.1], [-0.055, -0.101, 10.907]], "positions_angstrom": {"Hf1": [5.56, 5.99, 1.09], "Hf2": [10.49, 3.2, 0.88], "Hf3": [9.52, 10.22, 4.13], "Hf4": [1.74, 9.05, 3.22], "Hf5": [0.62, 1.36, 3.34], "Hf6": [0.44, 8.53, 8.6], "Hf7": [5.23, 2.88, 7.37], "Hf8": [8.93, 10.75, 7.78], "Hf9": [5.59, 2.89, 0.11], "Hf10": [8.07, 7.49, 9.51], "Hf11": [2.62, 6.98, -0.05], "Hf12": [9.38, 11.02, 0.49], "Hf13": [0.85, 6.94, 5.87], "Hf14": [4.26, 0.03, 8.98], "Hf15": [10.67, 5.39, 9.51], "Hf16": [6.47, 11.1, 5.69], "Hf17": [3.27, 2.99, 2.27], "Hf18": [4.59, 8.29, 8.82], "Hf19": [2.56, 3.46, 9.36], "Hf20": [7.2, 9.18, 2.26], "N21": [7.0, 2.75, 9.11], "N22": [5.1, 4.14, 2.03], "N23": [2.23, 5.58, 9.17], "N24": [4.67, 9.85, 10.13], "N25": [9.68, 6.85, 2.06], "N26": [2.04, 5.26, 6.29], "N27": [10.22, 7.36, 10.27], "N28": [6.91, 11.38, 7.78], "N29": [9.02, 3.53, 5.25], "N30": [5.99, 0.71, 10.44], "N31": [1.25, 2.93, 7.61], "N32": [9.37, 4.76, 0.18], "N33": [6.93, 4.03, 6.92], "N34": [4.03, 9.88, 7.51], "N35": [10.29, 5.86, 4.64], "N36": [5.71, 10.43, 1.79], "N37": [9.92, 0.91, 4.51], "N38": [3.99, 7.01, 7.16], "N39": [10.77, 8.49, 4.27], "N40": [1.44, 8.73, 6.78], "O41": [5.97, 8.06, 5.44], "O42": [4.52, 6.98, 10.51], "O43": [7.49, 5.12, 2.25], "O44": [2.63, 1.54, 3.88], "O45": [8.59, 0.45, 9.8], "O46": [7.48, 9.78, 0.13], "O47": [3.98, 4.35, 7.9], "O48": [4.36, 6.35, 4.48], "O49": [6.58, 3.48, 4.19], "O50": [6.21, 7.43, 2.85], "O51": [7.31, 10.29, 3.91], "O52": [8.21, 5.63, 8.79], "O53": [10.8, 1.52, 9.41], "O54": [7.52, 6.92, 0.5], "O55": [7.28, 5.79, 4.95], "O56": [7.12, 2.6, 1.53], "O57": [4.32, 2.18, 9.01], "O58": [5.87, 4.69, 10.51], "O59": [2.36, 0.46, 9.53], "O60": [0.76, 3.68, 10.27], "O61": [2.21, 8.35, 9.6], "O62": [2.5, 11.21, 5.72], "O63": [3.27, 2.7, 5.91], "O64": [0.99, 5.91, 0.66], "O65": [4.84, 1.06, 6.47], "O66": [6.5, 8.06, 8.6], "O67": [8.31, 7.91, 4.08], "O68": [3.19, 10.23, 2.58], "O69": [10.83, 6.69, 7.71], "O70": [9.93, 1.3, 1.49], "O71": [3.46, 3.32, 0.24], "O72": [1.38, 2.49, 1.76], "O73": [0.21, 10.65, 8.16], "O74": [9.12, 9.87, 2.11], "O75": [4.37, 1.33, 1.89], "O76": [9.16, 8.94, 8.51], "O77": [7.44, 1.4, 5.53], "O78": [3.6, 6.52, 1.88], "O79": [3.47, 8.83, 5.09], "O80": [0.75, 3.29, 4.92], "O81": [4.76, 11.59, 4.2], "O82": [8.56, 10.22, 5.97], "O83": [10.22, 3.71, 2.81], "O84": [2.68, 4.52, 3.42], "O85": [9.56, 3.7, 8.35], "O86": [0.22, 10.55, 10.66], "O87": [1.2, 8.28, 1.44], "O88": [1.98, 7.05, 3.89], "O89": [0.59, 10.74, 3.11], "O90": [9.6, 1.49, 7.09], "Si91": [9.81, 7.2, 3.74], "Si92": [3.15, 6.04, 3.4], "Si93": [1.84, 3.57, 6.14], "Si94": [4.4, 7.53, 5.61], "Si95": [0.8, 0.15, 9.53], "Si96": [2.78, 9.71, 6.39], "Si97": [9.0, 1.84, 5.51], "Si98": [4.45, 11.24, 2.57], "Si99": [10.89, 7.21, 0.93], "Si100": [6.84, 7.2, 4.36], "Si101": [6.62, 3.7, 2.58], "Si102": [10.59, 2.44, 8.05], "Si103": [8.58, 5.79, 1.21], "Si104": [3.05, 5.69, 7.61], "Si105": [5.96, 10.59, 0.13], "Si106": [7.14, 1.05, 9.25], "Si107": [7.87, 4.06, 8.36], "Si108": [10.3, 4.21, 4.35], "Si109": [7.45, 4.24, 5.35], "As110": [3.53, 1.07, 5.26]}}, "gap_in_hse06_ev": 4.63, "gap_in_r2scan_ev": 3.72, "levels": [{"charges": "+1/0", "above_valence_edge_in_hse06_ev": 2.32, "below_conduction_edge_in_hse06_ev": 2.32, "above_valence_edge_in_r2scan_ev": 1.53}, {"charges": "0/−1", "above_valence_edge_in_hse06_ev": 0.65, "below_conduction_edge_in_hse06_ev": 3.98, "above_valence_edge_in_r2scan_ev": 0.13}, {"charges": "+1/−1", "above_valence_edge_in_hse06_ev": 1.49, "below_conduction_edge_in_hse06_ev": 3.15, "above_valence_edge_in_r2scan_ev": 0.83}], "vertical_levels": [{"from_charge": "+1", "to_charge": "0", "above_valence_edge_in_hse06_ev": 4.12, "below_conduction_edge_in_hse06_ev": 0.51}, {"from_charge": "0", "to_charge": "+1", "above_valence_edge_in_hse06_ev": 0.01, "below_conduction_edge_in_hse06_ev": 4.62}, {"from_charge": "0", "to_charge": "−1", "above_valence_edge_in_hse06_ev": 2.56, "below_conduction_edge_in_hse06_ev": 2.08}], "u_by_charge_in_hse06_ev": {"0": -1.66}, "states_in_hse06": [{"charge": "+1", "unpaired_electrons": 0, "lowest_of_the_charges_tried_at_fermi_levels": "below 1.49 eV", "formation_energy_in_r2scan_ev": 4.51, "correction_included_in_hse06_ev": 0.22, "bonds_of_the_added_As": "O at 1.72, O at 1.75, O at 1.80, O at 1.81, O at 1.81 Å", "unpaired_electrons_tried_in_either_method": [0], "starts": {"HSE06": 1, "r²SCAN": 13}, "largest_force_ev_per_angstrom": 0.036}, {"charge": "0", "unpaired_electrons": 1, "carriers": "on or beside the defect", "formation_energy_in_r2scan_ev": 6.04, "bonds_of_the_added_As": "O at 1.77, O at 1.81, O at 1.84, O at 2.09, O at 2.20 Å", "atoms_with_most_spin": [{"atom": "As110", "spin": 0.31}, {"atom": "O65", "spin": 0.18, "from_the_added_atom_angstrom": 2.1, "bonds": "Hf at 2.06, As at 2.09, Hf at 2.19, Hf at 2.52 Å"}, {"atom": "O63", "spin": 0.15, "from_the_added_atom_angstrom": 2.2, "bonds": "Si at 1.68, Hf at 2.20, As at 2.20 Å"}, {"atom": "O62", "spin": 0.15, "from_the_added_atom_angstrom": 1.8, "bonds": "Si at 1.69, As at 1.81, Hf at 2.85 Å"}], "unpaired_electrons_tried_in_either_method": [1], "starts": {"HSE06": 1, "r²SCAN": 12}, "largest_force_ev_per_angstrom": 0.025, "relaxed_positions_of_atoms_that_moved_over_0.15_angstrom": {"Hf5": [0.51, 1.33, 3.23], "Hf7": [5.13, 2.99, 7.29], "N40": [1.46, 8.57, 6.85], "O47": [3.94, 4.44, 8.02], "O62": [2.25, 10.81, 5.46], "O63": [3.42, 3.02, 5.91], "O65": [4.93, 1.04, 6.66], "Si96": [2.77, 9.51, 6.4], "As110": [3.36, 0.9, 5.29]}}, {"charge": "−1", "unpaired_electrons": 0, "carriers": "on or beside the defect", "lowest_of_the_charges_tried_at_fermi_levels": "above 1.49 eV", "formation_energy_in_r2scan_ev": 6.16, "correction_included_in_hse06_ev": 0.02, "bonds_of_the_added_As": "O at 1.77, O at 1.86, O at 1.90 Å", "unpaired_electrons_tried_in_either_method": [0, 2], "starts": {"HSE06": 1, "r²SCAN": 18}, "largest_force_ev_per_angstrom": 0.023, "relaxed_positions_of_atoms_that_moved_over_0.15_angstrom": {"Hf4": [1.71, 9.08, 3.37], "Hf5": [0.47, 1.26, 3.14], "Hf7": [5.04, 3.05, 7.19], "Hf9": [5.66, 3.0, 0.02], "Hf13": [0.66, 6.88, 5.97], "Hf14": [4.33, 0.19, 8.82], "Hf16": [6.48, 11.15, 5.84], "N21": [7.17, 2.78, 9.22], "N23": [2.11, 5.7, 9.26], "N24": [4.7, 10.0, 10.03], "N26": [1.99, 5.4, 6.41], "N28": [7.07, 11.34, 7.86], "N34": [3.91, 9.97, 7.42], "N40": [1.48, 8.47, 6.91], "O41": [6.01, 7.87, 5.5], "O44": [2.38, 1.43, 3.87], "O47": [3.9, 4.5, 8.09], "O48": [4.33, 6.18, 4.53], "O57": [4.33, 2.33, 8.96], "O62": [2.09, 10.49, 5.21], "O63": [3.47, 3.18, 5.87], "O65": [5.1, 1.1, 6.82], "O69": [10.64, 6.69, 7.77], "O73": [0.36, 10.59, 8.12], "O75": [4.33, 1.34, 2.12], "O79": [3.54, 8.59, 5.12], "O80": [0.8, 3.41, 5.01], "O81": [4.64, 11.41, 4.33], "O89": [0.45, 10.65, 2.9], "Si93": [1.94, 3.72, 6.16], "Si94": [4.45, 7.34, 5.67], "Si96": [2.75, 9.41, 6.35], "Si104": [2.98, 5.82, 7.74], "As110": [3.11, 0.72, 5.32]}}]}